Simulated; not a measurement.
{"formula": "BaPdInGe2", "space_group": "I4mm", "property": "plasma frequency and Fermi velocity", "method": {"name": "r²SCAN", "program": "The DFT code and BoltzTraP2 26.3.1", "known_error": "In our tests on 28 metals, its plasma frequencies missed the measured ones by 13% in the median and were mostly too high, most of all in the magnets Fe and FeSn, at 1.7 and 2.6 times the measured."}, "notes": ["BoltzTraP2 interpolated the bands from 161 irreducible k-points. The sums over the Fermi surface are at 300 K, without spin–orbit coupling. The plasma frequency is Drude's, unscreened. All electrons are taken to have one mean free path λ, which isn't calculated. Correlations that make electrons heavier are left out."], "structure": {"cell": {"a": 4.703, "c": 10.706}, "sites": [["Ba", "2a", 0, 0, 0], ["Pd", "2a", 0, 0, 0.3488], ["In", "2a", 0, 0, 0.6053], ["Ge", "4b", 0, 0.5, 0.2573]], "relaxed_in": "r²SCAN", "starting_structure": "a calculated one from the Open Quantum Materials Database"}, "values": {"plasma_frequency_eV": 4.24, "rms_fermi_velocity_1e5_m_per_s": 7.05, "resistivity_times_mean_free_path_1e-16_ohm_m2": 20.2, "lowest_plasma_frequency_eV": 4.17, "highest_plasma_frequency_eV": 4.4, "resistivity_times_mean_free_path_along_best_axis_1e-16_ohm_m2": 18.7, "resistivity_times_mean_free_path_along_worst_axis_1e-16_ohm_m2": 21.1}, "ground_state": {"method": "r²SCAN", "program": "dft", "energy_above_hull_meV_per_atom": 51, "magnetic_order": "none"}, "notes_on_the_results": {"notes": ["The plasma frequency is 4.17 eV in the ab plane and 4.40 along c, with a root mean square of 4.24. On their own k-mesh, these sums have 0.33 states per eV and atom at the Fermi level.", "The resistivity times λ is 21.1 × 10⁻¹⁶ Ω m² in the ab plane and 18.7 along c, with a harmonic mean of 20.2."]}, "run_times": {"this_property": ["r²SCAN single point with band energies, 3 runs (5 atoms, 400 k-points): from 18 s (bands at 66 k-points) to 43 s (bands at 320 k-points) on 4 vCPUs (AMD EPYC), summing to 86 s.", "BoltzTraP2, band interpolation and Boltzmann transport, 2 runs (5 atoms, 4 bands): 12 s (161 irreducible k-points) and 14 s (66 irreducible k-points) on 4 vCPUs (AMD EPYC).", "Together these used 7.5 vCPU-minutes."]}}